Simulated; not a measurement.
{"formula": "NiZnGe", "space_group": "P4/nmm", "property": "plasma frequency and Fermi velocity", "method": {"name": "r²SCAN", "program": "The DFT code and BoltzTraP2 26.3.1", "known_error": "In our tests on 28 metals, its plasma frequencies missed the measured ones by 13% in the median and were mostly too high, most of all in the magnets Fe and FeSn, at 1.7 and 2.6 times the measured."}, "notes": ["BoltzTraP2 interpolated the bands from 224 irreducible k-points. The sums over the Fermi surface are at 300 K, without spin–orbit coupling. The plasma frequency is Drude's, unscreened. All electrons are taken to have one mean free path λ, which isn't calculated. Correlations that make electrons heavier are left out."], "caution": "The crystal's structure or ground state is in some doubt; see the notes after the results.", "structure": {"origin_choice": 2, "cell": {"a": 3.869, "c": 5.631}, "sites": [["Ni", "2a", 0.75, 0.25, 0], ["Zn", "2c", 0.25, 0.25, 0.2937], ["Ge", "2c", 0.25, 0.25, 0.7362]], "relaxed_in": "r²SCAN", "starting_structure": "a calculated one from the Alexandria database"}, "values": {"plasma_frequency_eV": 6.09, "rms_fermi_velocity_1e5_m_per_s": 6.33, "resistivity_times_mean_free_path_1e-16_ohm_m2": 8.79, "lowest_plasma_frequency_eV": 6.03, "highest_plasma_frequency_eV": 6.12, "resistivity_times_mean_free_path_along_best_axis_1e-16_ohm_m2": 8.39, "resistivity_times_mean_free_path_along_worst_axis_1e-16_ohm_m2": 9.7}, "ground_state": {"method": "r²SCAN", "program": "dft", "energy_above_hull_meV_per_atom": 48, "magnetic_order": "none"}, "notes_on_the_results": {"notes": ["The plasma frequency is 6.12 eV in the ab plane and 6.03 along c, with a root mean square of 6.09. On their own k-mesh, these sums have 0.50 states per eV and atom at the Fermi level.", "The resistivity times λ is 8.39 × 10⁻¹⁶ Ω m² in the ab plane and 9.70 along c, with a harmonic mean of 8.79.", "The remaining notes are on the crystal's structure and ground state.", "Another structure of this formula, one built by analogy with a form of MgNiGe, in space group Pnma, lies 29 meV per atom below the crystal."]}, "run_times": {"this_property": ["r²SCAN single point with band energies, 3 runs (6 atoms, 490 k-points): from 18 s (bands at 100 k-points) to 29 s (bands at 320 k-points) on 4 vCPUs (Intel Xeon), summing to 67 s.", "BoltzTraP2, band interpolation and Boltzmann transport, 2 runs (6 atoms, 4 bands): 6 s (224 irreducible k-points) and 7 s (100 irreducible k-points) on 4 vCPUs (AMD EPYC).", "Together these used 5.3 vCPU-minutes."]}}